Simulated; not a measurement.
{"formula": "C18H10F2N2O4", "space_group": "P-1", "property": "Bader charges", "method": {"name": "r²SCAN+rVV10, with Bader's analysis of the density", "program": "our DFT code", "known_error": "In our tests on over 100 crystals, our DFT code's and VASP's mean charges of an element differed by 0.01 e in the median, and by about 0.3 e at most, in perchlorates, where our DFT code's match a calculation with all the electrons."}, "notes": ["Sites are numbered by element in the order of the structure's list, and are given only where an element's atoms differ by 0.05 e or more.", "A Bader charge is not an oxidation state: in a salt it's usually smaller, and in an alloy it also counts how the atoms share the space.", "Our own script averages the atoms' charges, and gives any maximum of the density on a bond between two like atoms of a non-metal or metalloid to those atoms."], "caution": "The crystal's structure or ground state is in some doubt; see the notes after the results.", "values": {"mean_charges_e": {"C": 0.37, "H": 0.2, "O": -1.18, "N": -1.3, "F": -0.68}, "charges_of_unlike_sites_e": {"C1": -0.03, "C2": 0.74, "C3": -0.03, "C4": -0.01, "C5": 1.03, "C6": 0.52, "C7": 0.55, "C8": -0.01, "C9": 0.55, "H1": 0.65, "H2": 0.08, "H3": 0.11, "H4": 0.08, "H5": 0.1, "O1": -1.21, "O2": -1.15}, "mean_basin_volumes_Å3": {"C": 9.0, "H": 5.3, "O": 17.4, "N": 13.3, "F": 15.2}}, "structure": {"cell": {"a": 3.846, "b": 8.81, "c": 11.111, "alpha": 103.88, "beta": 95.15, "gamma": 97.5}, "sites": [["C", "2i", 0.0227, 0.2274, 0.4809], ["C", "2i", 0.0058, 0.8467, 0.9166], ["C", "2i", 0.0376, 0.8164, 0.4119], ["C", "2i", 0.1384, 0.2744, 0.706], ["C", "2i", 0.1905, 0.0331, 0.124], ["C", "2i", 0.1818, 0.8842, 0.034], ["C", "2i", 0.2662, 0.3656, 0.4876], ["C", "2i", 0.3702, 0.4096, 0.7165], ["C", "2i", 0.4404, 0.4592, 0.6077], ["H", "2i", 0.141, 0.3123, 0.2486], ["H", "2i", 0.0849, 0.2358, 0.7886], ["H", "2i", 0.112, 0.8403, 0.6098], ["H", "2i", 0.2242, 0.9212, 0.4153], ["H", "2i", 0.4962, 0.5198, 0.1938], ["O", "2i", 0.0079, 0.7105, 0.8386], ["O", "2i", 0.3491, 0.0654, 0.23], ["N", "2i", 0.3309, 0.409, 0.3833], ["F", "2i", 0.3619, 0.7793, 0.0713]], "relaxed_in": "r²SCAN+rVV10", "starting_structure": "a measured one from the Crystallography Open Database"}, "ground_state": {"method": "r²SCAN+rVV10", "program": "our DFT code", "energy_above_hull_meV_per_atom": 326, "magnetic_order": "none"}, "notes_on_the_results": {"notes": ["The basins leave out 5% of the cell, where the density is under 0.001 electrons per bohr³.", "The remaining notes are on the crystal's structure and ground state.", "Its volume ends 9% smaller than in the measured structure from which it began. The calculation leaves out thermal and zero-point expansion.", "In our tests on crystals of molecules, so narrow a gap in r²SCAN+rVV10 was typically 25 to 40% narrower than HSE06's, which may itself be too narrow."]}, "run_times": {"this_property": ["Our DFT code, r²SCAN+rVV10 single point with Bader charges (36 atoms, 120 k-points): 26 s on 16 vCPUs (AMD EPYC)."]}}